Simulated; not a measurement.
{"formula": "Rb2K3NaCl6", "space_group": "C2/m", "property": "spin–orbit splittings at the band edges", "method": {"name": "r²SCAN with spin–orbit coupling", "program": "dft", "known_error": "In our tests on 11 semiconductors with no atom heavier than tellurium, r²SCAN's split-off energies were typically 5% under the measured ones (in Carrier and Wei, arXiv:cond-mat/0403409), while its gaps are usually too narrow, and its spin splittings have had only one test against measurement (Sakano et al., arXiv:1205.3005)."}, "notes": ["The bands, and so the gap, were made self-consistent with spin–orbit coupling, with no atom moved.", "The crystal has an inversion, which with time reversal keeps every level twofold, so no band's spins are split.", "The remaining notes are on the crystal's structure and ground state.", "The gap of a halide in r²SCAN+rVV10 is typically 25 to 35% too narrow, by our tests."], "caution": "Some of these results are doubtful; see the notes after them.", "values": {"r²SCAN_gap_without_the_coupling_eV": 5.71, "r²SCAN_gap_with_the_coupling_eV": 5.67, "valence_top_at": "Γ", "conduction_bottom_at": "Γ", "valence_spin_splitting_meV": 0, "valence_spin_splitting_coefficient_α_eV_Å": 0, "conduction_spin_splitting_meV": 0, "conduction_spin_splitting_coefficient_α_eV_Å": 0}, "structure": {"cell": {"a": 7.686, "b": 13.288, "c": 7.611, "beta": 109.7}, "sites": [["Rb", "4g", 0, 0.1663, 0], ["K", "2c", 0, 0, 0.5], ["K", "4h", 0, 0.3302, 0.5], ["Na", "2b", 0, 0.5, 0], ["Cl", "4i", 0.2764, 0, 0.2457], ["Cl", "8j", 0.2386, 0.3449, 0.2501]], "relaxed_in": "r²SCAN+rVV10", "starting_structure": "a calculated one from the Alexandria database"}, "ground_state": {"method": "r²SCAN+rVV10", "program": "dft", "energy_above_hull_meV_per_atom": 26, "magnetic_order": "none"}, "notes_on_the_results": {"notes": ["Without the coupling, the valence edge at Γ has three levels within 26 meV. With it, the second pair of levels there lies 17 meV lower than the first, and the third 134 meV lower. The closest fit to one threefold level has a split-off energy of 124 meV. That doesn't count as a value, since without the coupling another level lies only 235 meV beyond them, and may be among those pairs.", "Without the coupling, the conduction edge isn't a threefold level that lies clear of the other bands, so it gets no split-off energy."]}, "run_times": {"this_property": ["r²SCAN single point, 2 runs (12 atoms): 8 s (3×3×3 k-mesh) and 36 s (5×5×5 k-mesh) on 4 vCPUs (Intel Xeon).", "r²SCAN single point with band energies (12 atoms, 3×3×3 k-mesh, bands at 72 k-points): 8 s on 16 vCPUs (Intel Xeon).", "r²SCAN single point with band energies (12 atoms, 3×3×3 k-mesh, bands at 5 k-points): 16 s on 4 vCPUs (Intel Xeon).", "r²SCAN+SOC single point with band energies (12 atoms, 3×3×3 k-mesh, with a search for the band edges over many further k-points): 12 s on 16 vCPUs (Intel Xeon).", "Together these used 9.3 vCPU-minutes."]}}